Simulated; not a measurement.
{"formula": "Ti2Ni2Rh", "space_group": "P4/mbm", "property": "Bader charges", "method": {"name": "r²SCAN, with Bader's analysis of the density", "program": "our DFT code", "known_error": "In our tests on over 100 crystals, our DFT code's and VASP's mean charges of an element differed by 0.01 e in the median, and by about 0.3 e at most, in perchlorates, where our DFT code's match a calculation with all the electrons."}, "notes": ["A Bader charge is not an oxidation state: in a salt it's usually smaller, and in an alloy it also counts how the atoms share the space.", "Our own script averages the atoms' charges, and gives any maximum of the density on a bond between two like atoms of a non-metal or metalloid to those atoms.", "Electrons between the atoms, as in an electride, count as an atom's unless the density has a maximum there."], "structure": {"cell": {"a": 6.726, "c": 2.931}, "sites": [["Ti", "4g", 0.1767, 0.6767, 0], ["Ni", "4h", 0.3751, 0.8751, 0.5], ["Rh", "2b", 0, 0, 0.5]], "relaxed_in": "r²SCAN", "starting_structure": "a calculated one from the Alexandria database"}, "values": {"mean_charges_e": {"Ti": 1.45, "Ni": -0.98, "Rh": -0.93}, "mean_basin_volumes_Å3": {"Ti": 9.4, "Ni": 14.2, "Rh": 19.1}}, "ground_state": {"method": "r²SCAN", "program": "our DFT code", "energy_above_hull_meV_per_atom": 95, "magnetic_order": "none"}, "run_times": {"this_property": ["Our DFT code, r²SCAN single point with Bader charges (10 atoms, 648 k-points): 67 s on 4 vCPUs (Intel Xeon)."]}}